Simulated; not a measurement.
{"formula": "C9H8N2O", "space_group": "P2_1", "property": "relaxed structure and formation energy", "method": {"name": "r²SCAN+rVV10", "program": "dft", "known_error": "On molecular and organic crystals with hydrogen in our tests, none with a Hubbard U, it put 14 formation energies 0.1 eV per atom below their measured enthalpies, and made volumes 5% too small, on average. Its competing phases and elements may have used any of our builds. Put on one zero, their energies agreed within 0.13 meV per atom in nine of ten, but about one magnetic run in fifty ended in another state."}, "notes": ["The hull is built from a list of measured and predicted phases of these elements, in the same method. Most of those were relaxed by a learned potential and then loosely by DFT, which in a few left the potential's cell as it was.", "The formation energy leaves out zero-point energy, which matters with so much hydrogen.", "The cohesive energy is relative to free atoms, and not to free molecules.", "An organic compound can lie far above the hull and still keep, since its bonds change only over high barriers.", "The groups are judged by their atoms' distances, and leave out bonds to metals.", "A label such as C1 counts that element's sites, in the structure's order.", "The formation energy is relative to graphite, H₂ molecules, O₂ molecules and N₂ molecules.", "Our list of phases has no other structure of this formula, so none was compared.", "In a crystal of molecules, the gap in r²SCAN+rVV10 was typically 35 to 45% narrower than by G₀W₀ in our tests."], "values": {"formation_energy_eV_per_atom": -0.098, "energy_above_hull_meV_per_atom": 211, "cohesive_energy_eV_per_atom": 5.12, "band_gap_eV": 2.73, "gap_is_direct": false, "least_direct_gap_eV": 2.77, "density_g_per_cm3": 1.52, "volume_Å3_per_atom": 8.73, "magnetic_order": "none", "covalent_groups_of_non_metals_per_formula_unit": {"C9H8N2O": 1}, "dimensions_of_bonding": 0, "is_polar": true, "nearest_neighbours_Å": {"C–H": 1.08, "C–O": 1.23, "C–N": 1.33, "C–C": 1.36}, "neighbours": {"C1": "1 O at 1.23 Å, 1 C at 1.41 Å and 1 N at 1.46 Å", "C2, C7, C8 and C9": "1 H at 1.08 to 1.09 Å and 2 C at 1.36 to 1.41 Å (C–C–C 119 to 122°)", "C3": "1 H at 1.09 Å, 1 N at 1.33 Å and 1 C at 1.37 Å (N–C–C 124°)", "C4": "3 H at 1.09 Å and 1 C at 1.49 Å", "C5": "2 N at 1.33 and 1.41 Å and 1 C at 1.41 Å", "C6": "2 C at 1.37 and 1.49 Å and 1 N at 1.39 Å", "H1, H2, H3, H4, H5, H6, H7 and H8": "1 C at 1.08 to 1.09 Å", "O": "1 C at 1.23 Å", "N1": "3 C (1 at 1.39, 1 at 1.41 and 1 at 1.46 Å)", "N2": "2 C at 1.33 Å (118° apart)"}, "lowest_mixture_of_other_formulas": [{"formula": "C", "share_of_atoms": 0.45}, {"formula": "NH3·H2O", "space_group": "Pbca", "share_of_atoms": 0.35, "formation_energy_eV_per_atom": -0.675}, {"formula": "NH3", "space_group": "P2_13", "share_of_atoms": 0.2, "formation_energy_eV_per_atom": -0.365, "structure_is_from": "the Materials Project"}], "energy_above_that_mixture_meV_per_atom": 211}, "measured": ["Measured at 130 K: a = 3.883 Å, b = 13.708 Å, c = 6.933 Å and β = 96.55° (Journal of Organic Chemistry, 2011; COD 4025991). The relaxed volume is 4.8% smaller. In the measured cell, the relaxed fractional coordinates put every atom but H within 0.16 Å of its measured place, and every H within 0.67 Å. A measured place of H is often rough, above all where it was found with X-rays, which hardly see H and put it too near the atom that it is bonded to.", "Measured: volume 9.17 Å³/atom (130 K, diffraction)."], "structure": {"cell": {"a": 3.761, "b": 13.458, "c": 6.95, "beta": 97.07}, "sites": [["C", "2a", -0.007, 0, 0.3802], ["C", "2a", 0.0313, 0.3989, 0.5673], ["C", "2a", 0.0536, 0.8241, 0.3122], ["C", "2a", 0.1919, 0.2012, 0.264], ["C", "2a", 0.2234, 0.9333, 0.0891], ["C", "2a", 0.237, 0.1113, 0.1433], ["C", "2a", 0.3576, 0.9497, 0.9112], ["C", "2a", 0.3756, 0.1236, 0.9714], ["C", "2a", 0.434, 0.0429, 0.8516], ["H", "2a", 0.0862, 0.7141, 0.7156], ["H", "2a", 0.0237, 0.7466, 0.3526], ["H", "2a", 0.1403, 0.3841, 0.4334], ["H", "2a", 0.3452, 0.1948, 0.4072], ["H", "2a", 0.286, 0.2642, 0.1861], ["H", "2a", 0.3981, 0.884, 0.8271], ["H", "2a", 0.4547, 0.5545, 0.2835], ["H", "2a", 0.4478, 0.1982, 0.9322], ["O", "2a", 0.1135, 0.5707, 0.531], ["N", "2a", 0.1554, 0.016, 0.2024], ["N", "2a", 0.1705, 0.8396, 0.1412]], "relaxed_in": "r²SCAN+rVV10", "before_relaxation": {"source": "a measured one from the Crystallography Open Database", "space_group": "P2_1", "cell": {"a": 3.883, "b": 13.708, "c": 6.933, "beta": 96.55}, "sites": [["C", "2a", 0.0151, 0, 0.3763], ["C", "2a", 0.0205, 0.4004, 0.5787], ["C", "2a", 0.0611, 0.8289, 0.299], ["C", "2a", 0.2264, 0.1988, 0.2755], ["C", "2a", 0.2499, 0.9373, 0.0854], ["C", "2a", 0.2707, 0.112, 0.1479], ["C", "2a", 0.3904, 0.9556, 0.9101], ["C", "2a", 0.4059, 0.1255, 0.9797], ["C", "2a", 0.4683, 0.0475, 0.8557], ["H", "2a", 0.0058, 0.7264, 0.7572], ["H", "2a", 0.0254, 0.7631, 0.335], ["H", "2a", 0.1037, 0.383, 0.4597], ["H", "2a", 0.2548, 0.1783, 0.4119], ["H", "2a", 0.4011, 0.2481, 0.2551], ["H", "2a", 0.4317, 0.9025, 0.828], ["H", "2a", 0.4377, 0.5589, 0.2629], ["H", "2a", 0.4615, 0.1899, 0.9432], ["O", "2a", 0.0893, 0.5682, 0.5312], ["N", "2a", 0.1809, 0.017, 0.2022], ["N", "2a", 0.1893, 0.8456, 0.1301]]}}, "notes_on_the_results": {"notes": ["DFT reaches this structure both by itself and after a learned potential has taken the relaxation's first steps. No distortion of lower symmetry was looked for, except any that an order of spins or orbitals brings, so the crystal may be unstable against one.", "The strongest bonds, judged by their lengths, form separate C₉H₈ON₂ groups, and the shortest contact between those is H–H at 2.01 Å. Between atoms other than H it is C–O at 3.17 Å.", "No moments survive from a start with parallel spins.", "The band gap is indirect, from Γ to a point near k = (0.06, 0, −0.34). The least direct gap lies at a point near k = (0.02, 0, −0.26). Here k is in the reciprocal axes of the conventional cell."]}, "run_times": {"relaxation_and_ground_state": ["The learned potential PET-MAD, first guess at the structure, which DFT may not use (40 atoms): 23 s on 4 vCPUs (AMD EPYC).", "r²SCAN+rVV10 single point, 2 runs (40 atoms, spin-polarised): 9 s (24 k-points) and 29 s (36 k-points) on 16 vCPUs.", "r²SCAN+rVV10 relaxation, 5 runs (40 atoms): from 14 s (16 k-points, 10 steps) to 44 s (120 k-points, 2 steps) on 16 vCPUs, summing to 2.2 min.", "r²SCAN+rVV10 single point with band energies, 3 runs (40 atoms, 36 k-points): from 13 s (bands at 14 k-points) to 47 s (bands at 111 k-points) on 16 vCPUs (Intel Xeon), summing to 80 s.", "Together these used 69 vCPU-minutes."]}}